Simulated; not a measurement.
{"formula": "CdGa4As4S", "space_group": "R3m", "property": "surface energy and band edges", "of": {"face": "(0 1 -1 20)", "terminations": ["S, with CdGa4As4 at 0.23 Å beneath it as cut", "CdGa4As4, with S at 0.23 Å beneath it as cut"]}, "method": {"name": "r²SCAN on a slab, with HSE06 for the band edges that are marked so", "program": "dft", "known_error": "In our tests on ten faces, ionisation energies were on average 0.4 eV off in HSE06 and 0.8 in r²SCAN, and up to 1.1 and 1.7 too low (MgO), and seven faces' affinities 0.3 and 0.4 eV off on average, and up to 0.9 and 1.2; the surface energy is untested."}, "notes": ["The cut breaks 6.1 Ga–As (2.45 to 2.47 Å), 0.9 Cd–As (2.59 Å), 0.9 Cd–S (2.56 Å) and 0.9 Ga–S (2.30 Å) bonds per nm², for the two new faces together.", "The slab's two sides differ, so its energy and stress are their means, and any pair of numbers is in the order of the terminations.", "The slab is bare and stoichiometric. A learned potential (PET-OMat) chose its cut and starting positions, from which r²SCAN relaxed it, with its middle held. A reconstruction may have been missed."], "structure": {"cell": {"a": 4.02, "c": 49.762}, "sites": [["Cd", "3a", 0, 0, 0], ["Ga", "3a", 0, 0, 0.1997], ["Ga", "3a", 0, 0, 0.4016], ["Ga", "3a", 0, 0, 0.5984], ["Ga", "3a", 0, 0, 0.8006], ["As", "3a", 0, 0, 0.0521], ["As", "3a", 0, 0, 0.2492], ["As", "3a", 0, 0, 0.4512], ["As", "3a", 0, 0, 0.8502], ["S", "3a", 0, 0, 0.6447]], "relaxed_in": "r²SCAN", "starting_structure": "a calculated one from the Materials Project", "slab": {"atoms": 90, "thickness_A": 18.2, "surface_cell": {"a": 4.02, "b": 28.53, "gamma": 90.0}}}, "values": {"mean_surface_energy_J_per_m2": 0.67, "ionisation_energy_eV": [5.22, 5.15], "electron_affinity_eV": [4.35, 4.28], "ionisation_energy_hse06_eV": [5.39, 5.33], "electron_affinity_hse06_eV": [4.15, 4.08], "mean_tensile_surface_stress_averaged_over_directions_N_per_m": 0.4, "outer_atoms_move_out_from_slab_middle_A": [{"S": 0.23}, {"Ga": -0.44, "As": 0.23, "Cd": -0.57}]}, "ground_state": {"method": "r²SCAN", "program": "dft", "energy_above_hull_meV_per_atom": 7, "magnetic_order": "none"}, "notes_on_the_results": {"notes": ["The remaining notes are on the crystal's structure and ground state.", "At its size, the gap in r²SCAN is typically 20 to 40% too narrow, by our tests, and can be under half the real one."]}, "run_times": {"this_property": ["The learned potential PET-OMat, first guess at the structure, which DFT may not use (10 atoms): 10 s on 4 vCPUs (AMD EPYC).", "The learned potential PET-OMat, screening and relaxations of candidate slabs, 4 runs (at most 128 atoms): from 35 s (1 face) to 8.2 min (14 faces) on 16 vCPUs, summing to 11 min.", "r²SCAN relaxation in a fixed cell, 4 runs (cell with vacuum): from 85 s (60 atoms, 6 k-points, 5 steps) to 5.8 min (90 atoms, 6 k-points, 5 steps) on 16 vCPUs (AMD EPYC), summing to 14 min.", "r²SCAN single point, 17 runs: from 26 s (20 atoms, 80 k-points) to 9.1 min (100 atoms, 28 k-points, cell with vacuum) on 16 vCPUs (AMD EPYC), summing to 46 min.", "r²SCAN single point, 2 runs (10 atoms): 39 s (119 k-points) and 56 s (170 k-points) on 4 vCPUs (AMD EPYC).", "r²SCAN single point with band energies, 2 runs (90 atoms, cell with vacuum): 5.0 min (7 k-points, bands at 15 k-points) and 6.3 min (10 k-points, bands at 17 k-points) on 16 vCPUs (AMD EPYC).", "r²SCAN single point with band energies (10 atoms, 100 k-points, bands at 1 k-point): 14 s on 4 vCPUs (AMD EPYC).", "HSE06 single point (10 atoms, 100 k-points): 33 s on 16 vCPUs (AMD EPYC).", "HSE06 single point (60 atoms, 3 k-points, cell with vacuum): 74 min on 16 vCPUs (AMD EPYC).", "HSE06 single point (60 atoms, 4 k-points, cell with vacuum): 39 min on 32 vCPUs (AMD EPYC).", "Together these used 63 vCPU-hours.", "These runs were for 5 cuts of its faces together."]}}